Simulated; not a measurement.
{"formula": "Ba2InTaO6", "space_group": "Fm-3m", "property": "vacancy", "of": {"defect": "Ta vacancy", "charge": 0}, "method": {"name": "r²SCAN supercell, relaxed in a fixed cell", "program": "dft", "known_error": "In 25 pure metals the vacancy's energy was 0.3 eV from the measured one on average and up to 1.1 eV off, and five vacancies other than O's in compounds with a gap were 0.2 to 1.1 eV too low; no alloy or metallic compound was checked, and of magnetic compounds only two oxides, whose O vacancies were 0.3 and 0.9 eV too high."}, "notes": ["It is in a supercell of 60 atoms that repeats every 10.2 Å.", "In the compound the chemical potential of Ta is at most its element's, and wherever it is lower, the vacancy costs less by as much.", "Only the neutral defect was calculated, though in a crystal with a gap a charged one may cost less.", "The values leave out spin–orbit coupling.", "The remaining notes are on the crystal's structure and ground state.", "In a wide-gap oxide of Ti, V, Nb, Ta, Mo or W, the gap in r²SCAN is typically 0 to 15% below the measured edge of absorption, by our tests."], "caution": "Some of these results are doubtful; see the notes after them.", "structure": {"cell": {"a": 8.305}, "sites": [["Ba", "8c", 0.25, 0.25, 0.25], ["In", "4a", 0, 0, 0], ["Ta", "4b", 0.5, 0.5, 0.5], ["O", "24e", 0.2604, 0, 0]], "relaxed_in": "r²SCAN", "starting_structure": "a calculated one from the Materials Project"}, "values": {"formation_energy_with_its_atom_put_in_its_element_eV": 17.2, "the_same_with_no_atom_moved_eV": 20.08, "element_as": "bcc Ta (space group Im-3m)", "change_of_net_moment_muB": 1.0}, "ground_state": {"method": "r²SCAN", "program": "dft", "energy_above_hull_meV_per_atom": 0, "magnetic_order": "none"}, "notes_on_the_results": {"notes": ["Relaxing moves the nearest atoms: 6 O by between 1.09 Å inwards and 0.21 Å outwards. That counts only the distance from the site, and the whole move is up to 1.59 Å. The distances that shorten by 0.4 Å or more, to under 3.6 Å, are 2 O–O from 2.81 to 1.36 Å, 1 Ba–O from 5.02 to 3.46 Å, 1 O–O from 2.81 to 2.25 Å and 1 O–O from 3.98 to 2.79 Å.", "The crystal's gap in r²SCAN is 4.80 eV, and the vacancy leaves 4.0 electrons in it, about 0.4 eV above the valence band, and 1.0 empty states in it, about 0.9 eV above the valence band, and 2.0 empty states in it, about 3.8 eV above the valence band, and 2.0 empty states in it, about 4.3 eV above the valence band. Further empty levels lie down to about 0.2 eV under the conduction band, and further filled levels lie up to about 0.2 eV above the valence band.", "Many real oxides, nitrides and halides trap a hole on one or two anions beside a cation's vacancy, and a functional without exact exchange tends to spread it. So such a vacancy's empty levels may lie much deeper in the gap, and nothing here shows that it is a shallow acceptor.", "One Ba lies 6.9 Å away, about as far as the supercell reaches, yet its bond to one O, which is 4.7 Å from the defect, goes from 2.94 to 3.08 Å. So the distortion may be that of the defect and its copies together, and a lone one's may differ. A learned potential (PET-OMat) gave DFT its first guess. It also pushed the atoms around this vacancy to look for other minima, and the lowest that it reached in that way led DFT to the form that counts. Such a search can miss a still lower one. Four further starting structures for DFT had a new bond or two between the vacancy's anions, or one anion moved into the empty site. Those gave no clearly lower form. Also relaxed: the same site from a starting structure with bonded anions, 0.07 eV higher (its largest move is O's 1.60 Å, its shortest new contact is O–O at 1.36 Å and its highest filled level lies about 0.6 eV above the valence band); the same site from a starting structure with bonded anions, 0.68 eV higher (its largest move is O's 1.36 Å, its shortest new contact is O–O at 1.39 Å and its highest filled level lies about 1.0 eV above the valence band); the same site from a starting structure with bonded anions, 0.90 eV higher (its largest move is O's 1.14 Å, its shortest new contact is O–O at 1.40 Å and its highest filled level lies about 1.1 eV above the valence band); the same site from the undistorted crystal, 1.89 eV higher."]}, "run_times": {"this_property": ["The learned potential PET-OMat, relaxations of a supercell with a vacancy (59 atoms, 1 defect position): 49 s on 16 vCPUs (AMD EPYC).", "r²SCAN relaxation in a fixed cell, 13 runs (8 k-points): from 13 s (59 atoms, 7 steps) to 80 s (59 atoms, spin-polarised, 9 steps) on 16 vCPUs, summing to 11 min.", "r²SCAN single point, 16 runs (59 atoms, spin-polarised): from 12 s to 93 s (both of those: 8 k-points) on 16 vCPUs, summing to 11 min.", "r²SCAN single point, 2 runs (10 atoms): 8 s (48 k-points) and 8 s (162 k-points) on 4 vCPUs (AMD EPYC).", "Together these used 6.1 vCPU-hours.", "Its runs, timed or not, include those on the perfect crystal, but not any shared ones behind its element's energy."]}}